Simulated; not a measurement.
{"formula": "Ca5In2As6", "space_group": "Pbam", "property": "band gap under pressure", "method": {"name": "r²SCAN+rVV10, from cells of slightly less and more volume with the shape and atoms relaxed, at 0 K", "program": "dft", "known_error": "In our tests of r²SCAN on nine mostly stiff crystals without moments, the gap's dE/d ln V was on average 1.0 eV from the measured one and its dE/dP 7 meV per GPa, though a soft crystal's error per GPa can be many times that."}, "caution": "Some of these results are doubtful; see the notes after them.", "structure": {"cell": {"a": 11.412, "b": 13.36, "c": 4.266}, "sites": [["Ca", "2a", 0, 0, 0], ["Ca", "4g", 0.0891, 0.2506, 0], ["Ca", "4g", 0.1789, 0.5122, 0], ["In", "4h", 0.1656, 0.7155, 0.5], ["As", "4g", 0.1614, 0.8287, 0], ["As", "4h", 0.0303, 0.41, 0.5], ["As", "4h", 0.1506, 0.0967, 0.5]], "relaxed_in": "r²SCAN+rVV10", "starting_structure": "a calculated one from the Alexandria database"}, "values": {"gap_slope_with_pressure_meV_per_GPa": -1.9, "gap_slope_with_log_volume_eV": 0.1, "least_direct_gap_slope_with_log_volume_eV": 0.1, "hydrostatic_bulk_modulus_GPa": 53.1}, "ground_state": {"method": "r²SCAN+rVV10", "program": "dft", "energy_above_hull_meV_per_atom": 0, "band_gap_eV": 0.59, "magnetic_order": "none"}, "notes_on_the_results": {"notes": ["With 2% less and more volume (steps of 0.02 in ln V), and the shape and atoms relaxed, the pressure changes by +1.11 and −1.02 GPa, which is a bulk modulus of 53.1 GPa. Each 1% of volume changes a by 0.36%, b by 0.35% and c by 0.28%.", "The r²SCAN+rVV10 gap changes by −4 meV when squeezed and by 0 meV when stretched, so dE/d ln V is 0.10 eV and dE/dP is −1.9 meV per GPa. The two sides differ, so that slope is rough.", "The gap stays direct, so the least direct gap has nearly the same slope.", "A slope of under 1 eV in the volume is within the method's error, so even its sign is unsure.", "The remaining notes are on the crystal's structure and ground state.", "At its size, the gap in r²SCAN+rVV10 is typically 20 to 40% too narrow, by our tests, and can be under half the real one."]}, "run_times": {"this_property": ["r²SCAN+rVV10 relaxation in a fixed cell, 6 runs (26 atoms, 72 k-points): from 61 s to 91 s (both of those: 4 steps) on 16 vCPUs (Intel Xeon), summing to 7.6 min.", "r²SCAN+rVV10 single point with band energies, 3 runs (26 atoms, 40 k-points, bands at 16 k-points): 25 to 40 s each on 16 vCPUs (Intel Xeon), summing to 91 s.", "Together these used 2.4 vCPU-hours."]}}